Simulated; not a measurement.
{"formula": "BaAl2H8", "space_group": "R-3m", "property": "spin–orbit splittings at the band edges", "method": {"name": "r²SCAN with spin–orbit coupling", "program": "dft", "known_error": "In our tests on 11 semiconductors with no atom heavier than tellurium, r²SCAN's split-off energies were typically 5% under the measured ones (in Carrier and Wei, arXiv:cond-mat/0403409), while its gaps are usually too narrow, and its spin splittings have had only one test against measurement (Sakano et al., arXiv:1205.3005)."}, "notes": ["The bands, and so the gap, were made self-consistent with spin–orbit coupling, with no atom moved.", "The crystal has an inversion, which with time reversal keeps every level twofold, so no band's spins are split.", "Coordinates of k are in the reciprocal axes of the conventional cell.", "The remaining notes are on the crystal's structure and ground state.", "The gap in r²SCAN is typically 20 to 30% too narrow, by our tests."], "structure": {"cell": {"a": 5.182, "c": 18.701}, "sites": [["Ba", "3a", 0, 0, 0], ["Al", "6c", 0, 0, 0.2274], ["H", "6c", 0, 0, 0.1412], ["H", "18h", 0.1677, 0.8323, 0.404]], "relaxed_in": "r²SCAN", "starting_structure": "a calculated one from the Alexandria database"}, "values": {"r²SCAN_gap_without_the_coupling_eV": 4.27, "r²SCAN_gap_with_the_coupling_eV": 4.27, "valence_top_at": "near k = (0.28, 0.36, 0.96)", "conduction_bottom_at": "zone-boundary point k = (0, 0, 1.5)", "valence_spin_splitting_meV": 0, "valence_spin_splitting_coefficient_α_eV_Å": 0, "conduction_spin_splitting_meV": 0, "conduction_spin_splitting_coefficient_α_eV_Å": 0}, "ground_state": {"method": "r²SCAN", "program": "dft", "energy_above_hull_meV_per_atom": 39, "magnetic_order": "none"}, "notes_on_the_results": {"notes": ["Without the coupling, neither edge is a threefold level that lies clear of the other bands, so no split-off energy is given."]}, "run_times": {"this_property": ["r²SCAN+SOC single point with band energies (11 atoms, 108 k-points, with a search for the band edges over many further k-points): 9 s on 16 vCPUs (Intel Xeon)."]}}